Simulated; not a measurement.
{"formula": "ZrO2", "space_group": "Pca2_1", "property": "a dopant's or impurity's charge states, levels and formation energy", "of": {"defect": "Pd on Zr's site"}, "series": ["Guests on Zr's site in ZrO2 (Pca2_1)", "Pd on Zr's site in different crystals"], "results": {"r²SCAN": {"method": {"name": "r²SCAN supercell at one k-point, searched from several starting structures in PBEsol, corrected for its size, and set against HSE06's band edges, with the energies of the states that are stable or nearly so from a larger supercell of 192 atoms", "program": "VASP 6.6.1 for the supercells and the alignment of the band edges, and our DFT code for the host's permittivities, gap in HSE06 and competing phases, with our own scripts for the search, the relaxations and the size correction", "known_error": "As it's run here, against 33 measured levels of 4d and 5d metals on a site (21 in Si or Ge), this method was 0.18 eV off on average, or 14% of the gap (35% at worst), and mostly too high, where guessing mid-gap is 26% off. Any that it didn't find in the gap (5) count as at its edge. That passed our mark. The tests of the method as it's run here weren't blind: the calculation, and our rules for which values count, were refined after results on those cases had been seen, though nothing was fitted to them. Formation energies were checked only for 8 interstitial 3d metals in Si, and were 0.43 eV (16%) from measured ones on average, and mostly too low.", "formation_energies": "They are VASP's, all lowered by 0.04 eV, which is our DFT code's difference from it on single points at a charge of −1, each with its own elements. That is because VASP's PAW files here are lighter."}, "values": {"host_band_gap_in_HSE06_eV": 5.5, "stable_charges": [2, 1, 0, -1, -2, -3, -4], "transition_levels": [{"charges": "+2/+1", "above_valence_band_eV": 0.38, "below_conduction_band_eV": 5.12}, {"charges": "+1/0", "above_valence_band_eV": 0.92, "below_conduction_band_eV": 4.58}, {"charges": "0/-1", "above_valence_band_eV": 2.14, "below_conduction_band_eV": 3.36}, {"charges": "-1/-2", "above_valence_band_eV": 2.8, "below_conduction_band_eV": 2.7}, {"charges": "-2/-3", "above_valence_band_eV": 3.79, "below_conduction_band_eV": 1.71}, {"charges": "-3/-4", "above_valence_band_eV": 4.08, "below_conduction_band_eV": 1.42}], "formation_energy_with_fermi_level_at_valence_band_top_eV": {"+2": 0.73, "+1": 1.12, "-1": 4.18, "-2": 6.98, "-3": 10.77, "-4": 14.85}, "formation_energy_with_fermi_level_in_mid_gap_eV": 1.43, "growth_for_these_energies": {"favours_the_defect": "most", "chemical_potentials_from_elements_at_0_K_eV": {"Pd": -0.08, "Zr": -8.99}, "in_equilibrium_with": ["O₂ gas at 1000 K and 1 bar", "solid PdO from the Materials Project"]}, "unpaired_electrons": {"+2": null, "+1": 1, "0": 0, "-1": 1, "-2": null, "-3": 1, "-4": 0}, "capture_of_a_carrier": {"charge_before": -2, "captures": "hole", "zero_phonon_line_eV": 2.8, "relaxation_energy_eV": 1.12, "mean_phonon_energy_meV": 40, "huang_rhys_factor": 28.1, "classical_barrier_to_nonradiative_capture_eV": 0.62, "emission_peak_if_radiative_eV": 1.67, "emission_width_at_300_K_eV": 0.62}, "further_charges_may_be_stable": true}, "bader_charges": {"method": "Bader's partition of r²SCAN's density in our DFT code, on VASP's structures and spins, in units of e. They are usually much smaller than formal charges.", "by_the_cell's_charge": {"+2": {"guest": 1.47, "atom_that_it_replaces": 2.69, "nearest_neighbours": [{"element": "O", "count": 6, "mean_charge": -0.96, "in_the_perfect_crystal": -1.35}]}, "+1": {"guest": 1.56, "atom_that_it_replaces": 2.69, "nearest_neighbours": [{"element": "O", "count": 6, "mean_charge": -1.09, "in_the_perfect_crystal": -1.35}]}, "0": {"guest": 1.5, "atom_that_it_replaces": 2.69, "nearest_neighbours": [{"element": "O", "count": 6, "mean_charge": -1.17, "in_the_perfect_crystal": -1.35}]}, "−1": {"guest": 1.29, "atom_that_it_replaces": 2.69, "nearest_neighbours": [{"element": "O", "count": 5, "mean_charge": -1.21, "in_the_perfect_crystal": -1.35}]}, "−2": {"guest": 0.94, "atom_that_it_replaces": 2.69, "nearest_neighbours": [{"element": "O", "count": 4, "mean_charge": -1.24, "in_the_perfect_crystal": -1.35}]}, "−3": {"guest": 0.63, "atom_that_it_replaces": 2.69, "nearest_neighbours": [{"element": "O", "count": 5, "mean_charge": -1.28, "in_the_perfect_crystal": -1.35}]}, "−4": {"guest": 0.14, "atom_that_it_replaces": 2.69, "nearest_neighbours": [{"element": "O", "count": 3, "mean_charge": -1.25, "in_the_perfect_crystal": -1.34}]}}}, "second_code": {"method": "Our DFT code repeated the stable states in r²SCAN as single points on VASP's structures and spins, with its own PAW files and its own energies of the elements. It then searched each for a lower electronic state, with the spin free and the atoms held. The structures, the band edges, any change in a larger supercell and any hydrogen-like estimate are taken from the first calculation, so those aren't checked.", "levels_above_valence_band": {"(+2/+1)": {"VASP_eV": 0.38, "dft_eV": 0.43, "difference_as_percent_of_the_gap": 0.8}, "(+1/0)": {"VASP_eV": 0.92, "dft_eV": 0.94, "difference_as_percent_of_the_gap": 0.3}, "(0/−1)": {"VASP_eV": 2.14, "dft_eV": 2.15, "difference_as_percent_of_the_gap": 0.1}, "(−1/−2)": {"VASP_eV": 2.8, "dft_eV": 2.81, "difference_as_percent_of_the_gap": 0.2}, "(−2/−3)": {"VASP_eV": 3.79, "dft_eV": 3.74, "difference_as_percent_of_the_gap": -0.8}, "(−3/−4)": {"VASP_eV": 4.08, "dft_eV": 4.07, "difference_as_percent_of_the_gap": -0.3}}, "formation_energy_from_the_elements_in_mid_gap": {"VASP_eV": 10.38, "dft_eV": 10.34, "difference_as_percent": -0.4}, "search_by_charge": {"+2": "It found no state more than 0.05 eV lower.", "+1": "It found no state more than 0.05 eV lower.", "0": "It found no state more than 0.05 eV lower.", "−1": "It found no state more than 0.05 eV lower.", "−2": "It found no state more than 0.05 eV lower.", "−3": "It found no state more than 0.05 eV lower.", "−4": "It found no state more than 0.05 eV lower."}}, "g0w0": {"method": "Our DFT code ran G₀W₀ from r²SCAN, without spin–orbit coupling, on the host's own cell, with a k-mesh of 3×3×3, and on the defect's closed shells, with the supercell's 96 sites and one k-point. A closed shell's quasiparticle gives the level with the atoms held, and our own code corrects that for the cell's size, taking its charge as a point. VASP's energy of the relaxation that follows is added where an electron leaves, and subtracted where one arrives. A level that takes several electrons at once is the mean of its steps. These levels weren't converged in the cell's size or checked against measurements, and a d or f level can depend strongly on the functional from which G₀W₀ starts.", "host's_gap_eV": 5.74, "levels": {"(+2/+1)": {"r²SCAN's_level_as_percent_of_HSE06's_gap": 7, "G₀W₀'s_level_above_its_valence_band_eV": 0.24, "as_percent_of_its_gap": 4, "steps": [{"from_charge": 2, "to_charge": 1, "G₀W₀'s_level_with_the_atoms_held_eV": 2.88, "r²SCAN's_relaxation_energy_eV": 2.63, "change_in_a_larger_supercell_eV": -0.01}]}, "(+1/0)": {"r²SCAN's_level_as_percent_of_HSE06's_gap": 17, "G₀W₀'s_level_above_its_valence_band_eV": 0.63, "as_percent_of_its_gap": 11, "steps": [{"from_charge": 0, "to_charge": 1, "G₀W₀'s_level_with_the_atoms_held_eV": 0.14, "r²SCAN's_relaxation_energy_eV": 0.52, "change_in_a_larger_supercell_eV": -0.02}]}, "(0/−1)": {"r²SCAN's_level_as_percent_of_HSE06's_gap": 39, "as_percent_of_its_gap": 36, "steps": [{"from_charge": 0, "to_charge": -1, "G₀W₀'s_level_with_the_atoms_held_eV": 3.33, "r²SCAN's_relaxation_energy_eV": 1.28}]}, "(−1/−2)": {"r²SCAN's_level_as_percent_of_HSE06's_gap": 51, "G₀W₀'s_level_above_its_valence_band_eV": 2.77, "as_percent_of_its_gap": 48, "steps": [{"from_charge": -2, "to_charge": -1, "G₀W₀'s_level_with_the_atoms_held_eV": 1.64, "r²SCAN's_relaxation_energy_eV": 1.12, "change_in_a_larger_supercell_eV": 0.01}]}, "(−2/−3)": {"r²SCAN's_level_as_percent_of_HSE06's_gap": 69, "G₀W₀'s_level_above_its_valence_band_eV": 3.79, "as_percent_of_its_gap": 66, "steps": [{"from_charge": -2, "to_charge": -3, "G₀W₀'s_level_with_the_atoms_held_eV": 4.84, "r²SCAN's_relaxation_energy_eV": 1.02, "change_in_a_larger_supercell_eV": -0.03}]}, "(−3/−4)": {"r²SCAN's_level_as_percent_of_HSE06's_gap": 74, "G₀W₀'s_level_above_its_valence_band_eV": 4.14, "as_percent_of_its_gap": 72, "steps": [{"from_charge": -4, "to_charge": -3, "G₀W₀'s_level_with_the_atoms_held_eV": 2.59, "change_in_a_larger_supercell_eV": 0.06}]}}}}, "HSE06": {"method": {"name": "HSE06 supercell at one k-point, with the atoms relaxed from where r²SCAN left them after a search in PBEsol, and also from where the other hybrid did, and corrected for its size, with r²SCAN's changes of energy in a larger supercell of 192 atoms", "program": "Our DFT code, after the semilocal runs in VASP 6.6.1, with our own scripts for the search, the relaxations and the size correction", "known_error": "As it's run here, against 33 measured levels of 4d and 5d metals on a site (21 in Si or Ge), this method was 0.12 eV off on average, or 10% of the gap (32% at worst), and mostly too high, where guessing mid-gap is 26% off. Any that it didn't find in the gap (6) count as at its edge. That passed our mark. The tests of the method as it's run here weren't blind: the calculation, and our rules for which values count, were refined after results on those cases had been seen, though nothing was fitted to them."}, "values": {"host_band_gap_eV": 5.53, "stable_charges": [2, 1, 0, -1, -2, -3, -4], "transition_levels": [{"charges": "+2/+1", "above_valence_band_eV": 0.79, "below_conduction_band_eV": 4.74}, {"charges": "+1/0", "above_valence_band_eV": 0.88, "below_conduction_band_eV": 4.65}, {"charges": "0/-1", "above_valence_band_eV": 2.0, "below_conduction_band_eV": 3.53}, {"charges": "-1/-2", "above_valence_band_eV": 2.68, "below_conduction_band_eV": 2.85}, {"charges": "-2/-3", "above_valence_band_eV": 3.68, "below_conduction_band_eV": 1.85}, {"charges": "-3/-4", "above_valence_band_eV": 4.2, "below_conduction_band_eV": 1.33}], "capture_of_a_carrier": {"charge_before": -1, "captures": "electron", "zero_phonon_line_eV": 2.85, "relaxation_energy_eV": 1.18, "mean_phonon_energy_meV": 60, "huang_rhys_factor": 19.7, "classical_barrier_to_nonradiative_capture_eV": 0.59, "emission_peak_if_radiative_eV": 1.67, "emission_width_at_300_K_eV": 0.69}, "further_charges_may_be_stable": true}}, "DD-RSH-CAM": {"method": {"name": "DD-RSH-CAM supercell at one k-point, with the atoms relaxed from where r²SCAN left them after a search in PBEsol, and corrected for its size, with r²SCAN's changes of energy in a larger supercell of 192 atoms", "program": "Our DFT code, after the semilocal runs in VASP 6.6.1, with our own scripts for the search, the relaxations and the size correction", "known_error": "As it's run here, against 31 measured levels of 4d and 5d metals on a site (21 in Si or Ge), this method was 0.17 eV off on average, or 13% of the gap (32% at worst), and mostly too high, where guessing mid-gap is 25% off. Any that it didn't find in the gap (6) count as at its edge. That passed our mark. It gave no value for 2 more. The tests of the method as it's run here weren't blind: the calculation, and our rules for which values count, were refined after results on those cases had been seen, though nothing was fitted to them."}, "values": {"host_band_gap_eV": 6.48, "stable_charges": [2, 1, 0, -1, -2, -3, -4], "transition_levels": [{"charges": "+2/+1", "above_valence_band_eV": 1.33, "below_conduction_band_eV": 5.15}, {"charges": "+1/0", "above_valence_band_eV": 1.73, "below_conduction_band_eV": 4.75}, {"charges": "0/-1", "above_valence_band_eV": 2.39, "below_conduction_band_eV": 4.09}, {"charges": "-1/-2", "above_valence_band_eV": 2.8, "below_conduction_band_eV": 3.67}, {"charges": "-2/-3", "above_valence_band_eV": 4.5, "below_conduction_band_eV": 1.98}, {"charges": "-3/-4", "above_valence_band_eV": 5.08, "below_conduction_band_eV": 1.4}], "capture_of_a_carrier": {"charge_before": -1, "captures": "electron", "zero_phonon_line_eV": 3.67, "mean_phonon_energy_meV": 73, "huang_rhys_factor": 20.5, "classical_barrier_to_nonradiative_capture_eV": 0.8, "emission_peak_if_radiative_eV": 2.18, "emission_width_at_300_K_eV": 0.82}, "further_charges_may_be_stable": true}}}, "formation_energy_from_the_elements_in_mid_gap": {"about": "The guest comes from its element at 0 K, and any atom that it replaces returns to its own, so no compound limits their chemical potentials. The Fermi level is in the middle of HSE06's gap, and each method has its own lowest charge there. The elements have r²SCAN's structures and magnetic orders in each method, but for weak moments and moves worth under 0.05 eV, and any change that r²SCAN found in a larger supercell is added in each. Unless it's noted otherwise, the r²SCAN and rev-vdW-DF2 values are VASP's, shifted by our DFT code's difference from it on single points in r²SCAN. The HSE06 value comes from the same code and supercells as its levels, with no dispersion forces. The rev-vdW-DF2 value comes from single points in VASP on r²SCAN's structures and spins, at each charge within 0.5 eV of the lowest in r²SCAN. HSE06's and rev-vdW-DF2's formation energies haven't been checked against measurements. The charge in mid-gap is −1 in r²SCAN, −2 in HSE06, −2 in rev-vdW-DF2. HSE06's value rests on elemental Pd and Zr, and a hybrid is poorly suited to a metal with partly filled d bands.", "r²SCAN": {"program": "VASP, shifted towards our DFT code", "charge": -1, "energy_eV": 10.34}, "HSE06": {"program": "our DFT code", "charge": -2, "energy_eV": 10.24, "by_charge_with_fermi_level_at_valence_band_top_eV": {"+2": 9.42, "+1": 10.21, "0": 11.09, "−1": 13.09, "−2": 15.77, "−3": 19.45, "−4": 23.65}}, "rev-vdW-DF2": {"program": "VASP, shifted towards our DFT code", "charge": -2, "energy_eV": 9.78}, "agreement": {"on_the_sign": "they agree", "spread_eV": 0.56, "spread_as_percent_of_the_mean_size": 6}}, "explaining_quantities": {"about": "These are for the first supercell, and the charges that came out stable, except those whose energy is only an estimate. Each functional relaxes from the last one's structure, and stops once it's predicted to gain under 8 meV more (16 in r²SCAN, after its first step), so distances may be a few hundredths of an Å off its own minimum, or still the last one's. One k-point can split bonds that should be equal, by as much as 6% for a soft centre in a narrow gap, and so a splitting of that size doesn't show a real distortion. A guest's move off its site may be false too. Orbitals are Kohn–Sham ones at the supercell's one k-point, which misses the band edges, and count from that functional's own valence-band top with no correction for the cell's charge, so they aren't transition levels. The nearest atoms needn't all be bonded.", "host_band_edges_on_r²SCAN's_structure_with_the_mean_potentials_aligned": {"r²SCAN": {"valence_band_top_eV": 0.0, "conduction_band_bottom_eV": 4.39}, "HSE06": {"valence_band_top_eV": -0.73, "conduction_band_bottom_eV": 4.77}}, "host_static_permittivity_in_r²SCAN_principal_values": [21.9, 27.6, 28.1], "r²SCAN": {"moments_and_shares": "within VASP's atomic spheres", "nearest_atoms_of_the_replaced_atom_Å": {"O": [2.13, 2.14, 2.16, 2.16, 2.26, 2.26]}, "by_charge": {"+2": {"is_settled": false, "no_atom_moved_in_this_functional": true, "nearest_atoms_Å": {"O": [1.95, 1.99, 1.99, 2.01, 2.03, 2.07, 2.9]}, "guest_off_its_site_Å": 0.52, "largest_move_of_a_host_atom_Å": 0.87, "the_cell's_moment_μB": 0, "highest_filled_orbital": {"eV": -0.05, "percent_on_the_guest": 3}, "lowest_empty_orbital": {"eV": 1.8, "percent_on_the_guest": 50}}, "+1": {"nearest_atoms_Å": {"O": [1.98, 1.98, 1.99, 2.0, 2.07, 2.08, 2.9]}, "guest_off_its_site_Å": 0.36, "largest_move_of_a_host_atom_Å": 0.31, "the_cell's_moment_μB": 1, "moment_on_the_guest_μB": 0.12, "highest_filled_orbital": {"eV": -0.06, "percent_on_the_guest": 5}, "lowest_empty_orbital": {"eV": 0.59, "percent_on_the_guest": 18}}, "0": {"no_atom_moved_in_this_functional": true, "nearest_atoms_Å": {"O": [2.0, 2.0, 2.01, 2.07, 2.12, 2.91]}, "guest_off_its_site_Å": 0.35, "largest_move_of_a_host_atom_Å": 0.31, "the_cell's_moment_μB": 0, "highest_filled_orbital": {"eV": 0.08, "percent_on_the_guest": 23}, "lowest_empty_orbital": {"eV": 2.01, "percent_on_the_guest": 51}}, "-1": {"no_atom_moved_in_this_functional": true, "nearest_atoms_Å": {"O": [2.02, 2.07, 2.08, 2.18, 2.58, 2.78]}, "guest_off_its_site_Å": 0.31, "largest_move_of_a_host_atom_Å": 0.37, "the_cell's_moment_μB": 1, "moment_on_the_guest_μB": 0.62, "highest_filled_orbital": {"eV": 0.95, "percent_on_the_guest": 50}, "lowest_empty_orbital": {"eV": 2.26, "percent_on_the_guest": 64}}, "-2": {"is_settled": false, "nearest_atoms_Å": {"O": [2.01, 2.03, 2.1, 2.14, 2.66, 2.7, 2.83]}, "guest_off_its_site_Å": 0.32, "largest_move_of_a_host_atom_Å": 0.94, "the_cell's_moment_μB": 0, "highest_filled_orbital": {"eV": 1.55, "percent_on_the_guest": 74}, "lowest_empty_orbital": {"eV": 3.18, "percent_on_the_guest": 60}}, "-3": {"nearest_atoms_Å": {"O": [2.11, 2.16, 2.28, 2.36, 2.56, 2.75, 2.93]}, "guest_off_its_site_Å": 0.46, "largest_move_of_a_host_atom_Å": 0.96, "the_cell's_moment_μB": 1, "moment_on_the_guest_μB": 0.78, "highest_filled_orbital": {"eV": 2.36, "percent_on_the_guest": 65}, "lowest_empty_orbital": {"eV": 4.0, "percent_on_the_guest": 68}}, "-4": {"nearest_atoms_Å": {"O": [2.08, 2.31, 2.68], "Zr": [2.67, 2.75, 2.95]}, "guest_off_its_site_Å": 1.18, "largest_move_of_a_host_atom_Å": 0.76, "the_cell's_moment_μB": 0, "highest_filled_orbital": {"eV": 2.0, "percent_on_the_guest": 65}, "lowest_empty_orbital": {"eV": 4.45, "percent_on_the_guest": 1}}}}, "HSE06": {"moments_and_shares": "Hirshfeld's and Voronoi's, in our DFT code", "nearest_atoms_of_the_replaced_atom_Å": {"O": [2.13, 2.13, 2.15, 2.16, 2.26, 2.29]}, "by_charge": {"+2": {"nearest_atoms_Å": {"O": [1.92, 1.96, 1.97, 1.99, 2.01, 2.96]}, "guest_off_its_site_Å": 0.53, "largest_move_of_a_host_atom_Å": 0.91, "the_cell's_moment_μB": 0, "highest_filled_orbital": {"eV": -0.06, "percent_on_the_guest": 1}, "lowest_empty_orbital": {"eV": 3.15, "percent_on_the_guest": 44}}, "+1": {"nearest_atoms_Å": {"O": [1.94, 1.97, 1.97, 1.99, 2.95]}, "guest_off_its_site_Å": 0.4, "largest_move_of_a_host_atom_Å": 0.32, "the_cell's_moment_μB": 1, "moment_on_the_guest_μB": 0.06, "highest_filled_orbital": {"eV": -0.08, "percent_on_the_guest": 1}, "lowest_empty_orbital": {"eV": 2.08, "percent_on_the_guest": 7}}, "0": {"nearest_atoms_Å": {"O": [1.96, 1.97, 1.98, 2.1, 2.97]}, "guest_off_its_site_Å": 0.35, "largest_move_of_a_host_atom_Å": 0.35, "the_cell's_moment_μB": 0, "highest_filled_orbital": {"eV": -0.01, "percent_on_the_guest": 10}, "lowest_empty_orbital": {"eV": 3.38, "percent_on_the_guest": 45}}, "-1": {"nearest_atoms_Å": {"O": [2.02, 2.02, 2.08, 2.16, 2.57, 2.81]}, "guest_off_its_site_Å": 0.3, "largest_move_of_a_host_atom_Å": 0.34, "the_cell's_moment_μB": 1, "moment_on_the_guest_μB": 0.64, "highest_filled_orbital": {"eV": 0.79, "percent_on_the_guest": 36}, "lowest_empty_orbital": {"eV": 3.53, "percent_on_the_guest": 58}}, "-2": {"nearest_atoms_Å": {"O": [2.01, 2.03, 2.1, 2.15, 2.65, 2.7, 2.86]}, "guest_off_its_site_Å": 0.3, "largest_move_of_a_host_atom_Å": 0.92, "the_cell's_moment_μB": 0, "highest_filled_orbital": {"eV": 1.39, "percent_on_the_guest": 60}, "lowest_empty_orbital": {"eV": 4.57, "percent_on_the_guest": 52}}, "-3": {"nearest_atoms_Å": {"O": [2.13, 2.18, 2.31, 2.38, 2.57, 2.73, 2.93]}, "guest_off_its_site_Å": 0.41, "largest_move_of_a_host_atom_Å": 0.94, "the_cell's_moment_μB": 1, "moment_on_the_guest_μB": 0.79, "highest_filled_orbital": {"eV": 2.25, "percent_on_the_guest": 73}, "lowest_empty_orbital": {"eV": 5.53, "percent_on_the_guest": 26}}, "-4": {"nearest_atoms_Å": {"O": [2.07, 2.34, 2.7], "Zr": [2.67, 2.77, 2.96]}, "guest_off_its_site_Å": 1.19, "largest_move_of_a_host_atom_Å": 0.75, "the_cell's_moment_μB": 0, "highest_filled_orbital": {"eV": 2.23, "percent_on_the_guest": 56}, "lowest_empty_orbital": {"eV": 5.59, "percent_on_the_guest": 1}}}}, "DD-RSH-CAM": {"moments_and_shares": "Hirshfeld's and Voronoi's, in our DFT code", "nearest_atoms_of_the_replaced_atom_Å": {"O": [2.12, 2.12, 2.13, 2.17, 2.26, 2.32]}, "by_charge": {"+2": {"nearest_atoms_Å": {"O": [1.91, 1.95, 1.96, 1.99, 2.01, 2.03, 3.0]}, "guest_off_its_site_Å": 0.54, "largest_move_of_a_host_atom_Å": 0.96, "the_cell's_moment_μB": 0, "highest_filled_orbital": {"eV": -0.05, "percent_on_the_guest": 0}, "lowest_empty_orbital": {"eV": 4.23, "percent_on_the_guest": 44}}, "+1": {"nearest_atoms_Å": {"O": [1.93, 1.96, 1.97, 2.0, 2.03, 3.0]}, "guest_off_its_site_Å": 0.41, "largest_move_of_a_host_atom_Å": 0.32, "the_cell's_moment_μB": 1, "moment_on_the_guest_μB": 0.03, "highest_filled_orbital": {"eV": -0.08, "percent_on_the_guest": 0}, "lowest_empty_orbital": {"eV": 3.65, "percent_on_the_guest": 5}}, "0": {"nearest_atoms_Å": {"O": [1.95, 1.97, 1.98, 2.08, 3.01]}, "guest_off_its_site_Å": 0.35, "largest_move_of_a_host_atom_Å": 0.36, "the_cell's_moment_μB": 0, "highest_filled_orbital": {"eV": -0.05, "percent_on_the_guest": 5}, "lowest_empty_orbital": {"eV": 4.48, "percent_on_the_guest": 46}}, "-1": {"nearest_atoms_Å": {"O": [2.02, 2.02, 2.08, 2.15, 2.54, 2.85]}, "guest_off_its_site_Å": 0.29, "largest_move_of_a_host_atom_Å": 0.33, "the_cell's_moment_μB": 1, "moment_on_the_guest_μB": 0.69, "highest_filled_orbital": {"eV": 0.61, "percent_on_the_guest": 30}, "lowest_empty_orbital": {"eV": 4.67, "percent_on_the_guest": 48}}, "-2": {"nearest_atoms_Å": {"O": [2.17, 2.17, 2.21, 2.23, 2.26, 2.49, 2.78]}, "guest_off_its_site_Å": 0.24, "largest_move_of_a_host_atom_Å": 0.31, "the_cell's_moment_μB": 2, "moment_on_the_guest_μB": 1.5, "highest_filled_orbital": {"eV": 0.91, "percent_on_the_guest": 32}, "lowest_empty_orbital": {"eV": 5.63, "percent_on_the_guest": 66}}, "-3": {"nearest_atoms_Å": {"O": [2.14, 2.2, 2.33, 2.38, 2.56, 2.68, 2.91]}, "guest_off_its_site_Å": 0.35, "largest_move_of_a_host_atom_Å": 0.9, "the_cell's_moment_μB": 1, "moment_on_the_guest_μB": 0.83, "highest_filled_orbital": {"eV": 2.36, "percent_on_the_guest": 73}, "lowest_empty_orbital": {"eV": 6.52, "percent_on_the_guest": 1}}, "-4": {"nearest_atoms_Å": {"O": [2.08, 2.36, 2.71], "Zr": [2.65, 2.77, 2.98]}, "guest_off_its_site_Å": 1.19, "largest_move_of_a_host_atom_Å": 0.75, "the_cell's_moment_μB": 0, "highest_filled_orbital": {"eV": 2.42, "percent_on_the_guest": 58}, "lowest_empty_orbital": {"eV": 6.54, "percent_on_the_guest": 1}}}}}, "structure": {"host": {"relaxed_in": "r²SCAN", "relaxed_by": "our DFT code", "cell": {"a": 5.286, "b": 5.072, "c": 5.097}, "sites": [["Zr", "4a", 0.0306, 0.2335, 0], ["O", "4a", 0.1342, 0.4323, 0.3583], ["O", "4a", 0.2294, 0.9637, 0.7512]], "starting_structure": "a calculated one from the Materials Project"}, "defect_in_r²SCAN": {"supercell_vectors_Å": [[10.572, 0.0, 0.0], [5.286, -10.144, 0.0], [5.286, 0.0, -10.195]], "the_16_nearest_atoms_from_the_guest_by_charge_Å": {"+2, not settled": [["O", 1.02, -1.31, 1.02], ["O", -1.54, -0.92, 0.85], ["O", 0.17, 1.06, 1.68], ["O", -0.37, 1.64, -1.1], ["O", 1.09, 1.34, -1.06], ["O", 0.68, -1.17, -1.57], ["O", -2.1, -0.99, -1.74], ["Zr", 2.07, 0.18, 2.28], ["Zr", -0.64, -2.26, 2.25], ["Zr", 2.36, -2.26, -0.37], ["O", -2.37, 1.84, 1.37], ["Zr", 1.99, 0.1, -2.99], ["O", -1.2, -3.22, -1.08], ["Zr", -0.7, -2.17, -2.87], ["O", 2.84, 1.85, 1.42], ["Zr", -0.68, 2.89, 2.22]], "+1": [["O", -1.05, 1.41, -0.9], ["O", 1.03, -1.33, 1.04], ["O", 0.25, 0.97, 1.72], ["O", 1.55, 0.94, -0.85], ["O", -1.55, -0.99, 0.94], ["O", 0.66, -1.32, -1.47], ["O", -2.06, -1.22, -1.65], ["Zr", 2.12, 0.0, 2.37], ["O", -2.35, 1.71, 1.61], ["Zr", -0.59, -2.39, 2.29], ["Zr", 2.39, -2.44, -0.24], ["Zr", 2.02, -0.05, -2.77], ["Zr", 2.4, 2.71, -0.2], ["O", 0.29, 0.98, -3.52], ["Zr", -0.61, 2.74, 2.38], ["Zr", -0.64, -2.39, -2.76]], "0": [["O", 0.26, 0.95, 1.74], ["O", 1.55, 0.91, -0.86], ["O", 1.04, -1.38, 1.03], ["O", -1.05, 1.53, -0.89], ["O", -1.53, -1.03, 0.94], ["O", 0.69, -1.35, -1.49], ["O", -2.04, -1.26, -1.65], ["Zr", 2.12, -0.04, 2.35], ["O", -2.35, 1.66, 1.63], ["Zr", -0.57, -2.42, 2.29], ["Zr", 2.03, -0.09, -2.77], ["Zr", 2.39, -2.46, -0.25], ["Zr", 2.4, 2.68, -0.21], ["Zr", -0.6, 2.7, 2.36], ["O", 0.3, 0.93, -3.53], ["Zr", -0.62, -2.42, -2.76]], "-1": [["O", -0.98, 1.53, -0.89], ["O", 1.62, 0.83, -0.92], ["O", 1.11, -1.45, 0.99], ["O", -1.51, -1.07, 0.96], ["O", 0.41, 0.86, 1.96], ["O", 1.07, -1.7, -1.62], ["O", -1.83, -1.3, -1.64], ["O", -2.24, 1.6, 1.65], ["Zr", 2.22, -0.14, 2.32], ["Zr", -0.45, -2.47, 2.25], ["Zr", 2.15, -0.2, -2.78], ["Zr", -0.48, 2.62, 2.36], ["Zr", 2.51, -2.51, -0.29], ["Zr", 2.51, 2.56, -0.24], ["O", 0.42, 0.84, -3.53], ["Zr", -2.75, 2.52, -0.22]], "-2, not settled": [["O", -0.99, 1.53, -0.86], ["O", 1.62, 0.8, -0.94], ["O", 1.1, -1.47, 1.02], ["O", -1.54, -1.12, 0.99], ["O", 0.33, 0.65, 2.55], ["O", 1.14, -1.82, -1.64], ["O", -1.86, -1.37, -1.64], ["O", -2.23, 1.54, 1.7], ["Zr", 2.19, -0.23, 2.39], ["Zr", -0.46, -2.49, 2.25], ["Zr", 2.14, -0.26, -2.77], ["Zr", 2.48, 2.49, -0.21], ["Zr", -0.49, 2.49, 2.46], ["Zr", 2.51, -2.55, -0.26], ["O", 0.41, 0.79, -3.53], ["Zr", -0.44, 2.44, -2.69]], "-3": [["O", -1.08, 1.52, -0.98], ["O", 1.65, 0.77, -1.15], ["O", 1.08, -1.71, 1.05], ["O", -1.67, -1.33, 1.01], ["O", 0.23, 0.48, 2.5], ["O", 1.06, -1.89, -1.68], ["O", -1.9, -1.47, -1.68], ["Zr", 2.1, -0.37, 2.32], ["O", -2.3, 1.41, 1.63], ["Zr", -0.55, 2.34, 2.37], ["Zr", 2.41, 2.37, -0.28], ["Zr", -0.52, -2.63, 2.21], ["Zr", 2.09, -0.35, -2.84], ["O", 2.91, 1.36, 1.59], ["Zr", 2.43, -2.64, -0.3], ["O", 1.03, 3.32, 1.06]], "-4": [["O", -0.28, -0.08, 2.03], ["O", 1.07, 0.47, -1.72], ["O", -1.66, 0.85, -1.35], ["Zr", 1.93, 1.8, -0.44], ["O", 0.66, -2.43, 0.9], ["Zr", 1.61, -0.89, 2.05], ["Zr", -0.97, 1.82, 2.1], ["O", -2.14, -1.91, 0.8], ["O", 2.52, 0.87, 1.43], ["O", 0.56, -2.34, -1.89], ["O", 0.61, 2.89, 0.84], ["O", -2.76, 0.87, 1.37], ["O", 0.35, 2.96, -1.73], ["Zr", -0.91, 1.74, -2.96], ["Zr", 1.62, -0.89, -3.12], ["O", -2.36, -2.02, -1.91]]}}}, "notes": {"on all the methods": ["Charges from +2 to −4 were calculated, in a supercell of 96 atoms whose images lie 10.6 Å apart. There, at one mean-value k-point, away from Γ, VASP relaxed 147 defect structures with PBEsol, and then, with r²SCAN, the best at each charge that the defect held. A relaxation stops, often at its first step in the second functional, once it is predicted to gain under 4 meV more in the first or 8 meV in the second (16 after its first step), and that gain is counted. One that runs out of steps may have up to 50 meV left. The size correction (after Kumagai and Oba) uses a static permittivity of 22 to 28 by axis. Of the structures in PBEsol, 68 began from random distortions, at charges of +2, +1, 0, −1, −2, −3 and −4. Where PBEsol left other forms near the best there, the lowest few were relaxed in r²SCAN too. Last, ten in PBEsol began from the best structure of a nearby charge. That stage found no clearly lower state that is counted. Since the first supercell's size can decide between close structures, one more of them, at a charge of +2, was relaxed in r²SCAN in a larger one too. No clearly lower state came of that.", "The search didn't go past a charge of +2, at which two O are bonded to each other. Such a state can often take a further hole, so a higher charge may be stable.", "Only the nearest neighbours are listed, so longer bonds may be left out.", "Every value leaves out spin–orbit coupling, which in r²SCAN hardly changes the host's gap.", "The host was relaxed with its symmetry kept. On a coarser k-mesh that both codes took, VASP's gap with the supercell's PAW files differs from our DFT code's in HSE06 by +0.004 eV (+0.1%), and in DD-RSH-CAM by +0.013 eV (+0.2%).", "DD-RSH-CAM's share of exact exchange comes from the electronic permittivity in r²SCAN, and wasn't made self-consistent.", "The search can still miss a lower structure. In 91 settled defects of a random sample, twelve further random starting structures at each charge that they held lowered the least energy at some Fermi level by over 0.1 eV in 11, in r²SCAN's first supercell. The median of those falls was 0.4 eV (17% of the gap), and the largest 1.9 eV. Counting unstable charges too, 27 of 424 states fell by over 0.1 eV. This record's values include no such further random structures.", "To scale any error here, 0.1 eV is 1.8% of this crystal's gap in HSE06. The tests and other runs of ours that the methods' notes cite mostly used earlier builds of the programs."], "on r²SCAN": ["Aligned by the mean electrostatic potential, HSE06's valence-band top lies 0.73 eV below r²SCAN's, and its conduction-band bottom 0.38 eV above r²SCAN's, whose gap is 4.39 eV with the supercell's settings. Unless it is said below, a deep level stays put while those edges move, so its depth changes by that edge's shift.", "With r²SCAN, VASP also relaxed the states that are stable or nearly so in a larger supercell, of 192 atoms whose images lie 14.4 Å apart, and corrected them likewise. That changed their energies by +0.04 eV at +2, +0.03 eV at +1, 0.00 eV at 0, 0.00 eV at −1, +0.01 eV at −2, −0.02 eV at −3 and +0.04 eV at −4. The results include those changes, while the structures and the relaxation that follows a capture are the first cell's. Any other charge takes the change of the nearest one that was repeated. Counting from the valence-band top, the first cell alone gave (+2/+1) at 0.39 eV; (+1/0) at 0.95 eV; (0/−1) at 2.15 eV; (−1/−2) at 2.79 eV; (−2/−3) at 3.81 eV; (−3/−4) at 4.02 eV.", "At a charge of −2 the defect can capture a hole from the valence-band top, which frees 2.80 eV. The atoms then move, by 3.6 amu^½ Å in mass-weighted distance, and give 1.12 eV to phonons, so the emission peaks at 1.67 eV. Of that relaxation, 0.28 eV is the correction for the cell's size, mostly for the ions' polarisation beyond it. The motion and its forces are only those within the cell. By the forces that set off that motion, the phonons' mean energy is 40 meV, and so the Huang–Rhys factor is 28. That makes the band 0.50 eV wide at half its height in the cold, and 0.62 eV at 300 K. The two states' parabolas cross 0.62 eV up, which is the classical barrier to capture without light. Any error in HSE06's gap passes into these energies. Stiff modes rule the phonons' mean energy, so the Huang–Rhys factor is a lower bound. This isn't the light of a transition within Pd's own d or f shells, which wasn't calculated. The hole is taken from its band's edge, though by this method it first traps itself in this crystal, by 0.52 eV, which would lower the zero-phonon line by as much. In our tests of an earlier version of this method in GaN, emission peaks were 0.15 to 0.9 eV too low, or 4 to 26% of its gap.", "Where Pd has a partly filled d or f shell, its levels are less sure, since r²SCAN misplaces such a shell. The spin isn't settled, since in the first supercell, with two unpaired electrons the charge of −2 lies only about 0.09 eV higher than with none. At a charge of +2 a state with two unpaired electrons lay lowest in PBEsol, but had some of its charge in a band. So the one that was kept, with no unpaired electrons, may be an excited state, and that charge more stable than it seems.", "O₂ is taken as no richer than at 1000 K and 1 bar, and all else is at 0 K. With the Fermi level less than 2.01 eV below the conduction-band bottom its energy is below zero, so it would form until it had pushed the Fermi level back.", "The level (+2/+1) lies inside r²SCAN's own valence band, and would leave the gap if it moved with that edge to HSE06's. By this method, the last hole at a charge of +2 is bound hardly more deeply, if at all, than one that traps itself in the perfect crystal, which gains 0.52 eV with its self-interaction avoided. So it may belong or pass to the host, and that charge may not be stable. Its structure at a charge of +2 and +1 isn't described here, and may differ by bonds that are broken or made. HSE06 often makes so wide a gap too narrow, by a few tenths of an eV or, in the widest, by over 2 eV, so levels may lie further from one edge or both than is given, and one just inside the true gap may be missed. The edges' error also passes into the formation energies of charged states, and of those with a shallow or localised carrier.", "At a charge of +2, some of the holes are in a bond between the host's own O atoms. In r²SCAN the lowest such bond that we found in the perfect crystal, calculated likewise, has its own level (+2/0) 0.56 eV above the valence-band top. To move two of the defect's holes into one far away would cost 0.19 eV at +2.", "The chemical potentials rest on energies at 0 K in r²SCAN, by our DFT code, of the elements, the host and any competing phases, each relaxed within its symmetry and searched for lower magnetic states in small cells. Those phases were picked from lists of known and predicted crystals by earlier calculations and learned potentials' estimates, so one may have been missed. Unmeasured cells that seem to be only the host with a little of the guest weren't counted."], "on HSE06": ["Our DFT code then relaxed the perfect cell and ten of the defect's structures in HSE06, on the same lattice. The perfect cell's atoms moved by up to 0.02 Å, which gained 0.05 eV, and the defect's structures were given the same moves beforehand. The valence-band top and the gap of 5.53 eV are HSE06's by our DFT code for the crystal's own cell, whose atoms were relaxed likewise, but on a k-mesh and with its symmetry kept. That widened the gap by 0.03 eV.", "At each structure's end our DFT code searched for a lower electronic state, with the net spin free. The atoms were held in that search, so it can miss a state that is lower only once they have moved. For the states that count it found none more than 0.03 eV lower.", "At a charge of −2 the defect was also relaxed from the structure and spin that it has in DD-RSH-CAM, which gave no clearly lower state that it holds tightly.", "With r²SCAN, VASP also relaxed the states that are stable or nearly so in a larger supercell, of 192 atoms whose images lie 14.4 Å apart, and corrected them likewise. That changed their energies by +0.04 eV at +2, +0.03 eV at +1, 0.00 eV at 0, 0.00 eV at −1, +0.01 eV at −2, −0.02 eV at −3 and +0.04 eV at −4. HSE06 wasn't run in that cell, and its energies at those charges are given the same changes. Any other charge takes the change of the nearest one that was repeated.", "As the Fermi level rises through the gap, the defect's charge goes from +2 to +1, then 0, then −1, then −2, then −3, then −4. (+2/+1) lies 0.79 eV above the valence-band top and 4.74 eV below the conduction-band bottom. (+1/0) lies 0.88 eV above the valence-band top and 4.65 eV below the conduction-band bottom. (0/−1) lies 2.00 eV above the valence-band top and 3.53 eV below the conduction-band bottom. (−1/−2) lies 2.68 eV above the valence-band top and 2.85 eV below the conduction-band bottom. (−2/−3) lies 3.68 eV above the valence-band top and 1.85 eV below the conduction-band bottom. (−3/−4) lies 4.20 eV above the valence-band top and 1.33 eV below the conduction-band bottom.", "Counting from the valence-band top, the study from r²SCAN's energies, in HSE06's gap of 5.50 eV on r²SCAN's structure, has (+2/+1) at 0.38 eV; (+1/0) at 0.92 eV; (0/−1) at 2.14 eV; (−1/−2) at 2.80 eV; (−2/−3) at 3.79 eV; (−3/−4) at 4.08 eV.", "The defect's own relaxation in HSE06 gained 0.09 eV at +2, 0.06 eV at +1, 0.03 eV at 0, 0.02 eV at −1, 0.02 eV at −2, 0.04 eV at −3 and 0.03 eV at −4.", "At a charge of −1 the defect can capture an electron from the conduction-band bottom, which frees 2.85 eV. The atoms then move, by 3.6 amu^½ Å in mass-weighted distance, and give 1.18 eV to phonons, so the emission peaks at 1.67 eV. Of that relaxation, 0.31 eV is the correction for the cell's size, mostly for the ions' polarisation beyond it. The motion and its forces are only those within the cell. By the forces that set off that motion, the phonons' mean energy is 60 meV, and so the Huang–Rhys factor is 20. That makes the band 0.63 eV wide at half its height in the cold, and 0.69 eV at 300 K. The two states' parabolas cross 0.59 eV up, which is the classical barrier to capture without light. Any error in HSE06's gap passes into these energies. Stiff modes rule the phonons' mean energy, so the Huang–Rhys factor is a lower bound. This isn't the light of a transition within Pd's own d or f shells, which wasn't calculated. This hybrid's light, as it's calculated here, wasn't checked against measurement.", "Where Pd has a partly filled d or f shell, its levels are less sure, since its starting structures and spins come from semilocal functionals, and a hybrid too can misplace such a shell.", "The charge +1 is stable by only 0.04 eV, which is within this method's error, so it may not be stable at all. In the study in r²SCAN, the last hole at a charge of +2 is bound hardly more deeply, if at all, than one that traps itself in the perfect crystal, which gains 0.52 eV with its self-interaction avoided. So it may belong or pass to the host, and that charge may not be stable. HSE06 often makes so wide a gap too narrow, by a few tenths of an eV or, in the widest, by over 2 eV, so levels may lie further from one edge or both than is given, and one just inside the true gap may be missed.", "The search can miss holes that are trapped on separate anions, and the hybrid was given a further start for them only where its notes say so, on one choice of atoms. So a state with several holes may lie lower than any here, by some tenths of an eV or more, which would move or add levels on the valence band's side.", "At a charge of +2, some of the holes are in a bond between the host's own O atoms. In HSE06 the lowest such bond that we found in the perfect crystal, calculated likewise, has its own level (+2/0) 0.73 eV above the valence-band top. To move two of the defect's holes into one far away would cost 0.22 eV at +2."], "on DD-RSH-CAM": ["Our DFT code then relaxed the perfect cell and nine of the defect's structures in DD-RSH-CAM, on the same lattice. The perfect cell's atoms moved by up to 0.06 Å, which gained 0.20 eV, and the defect's structures were given the same moves beforehand. The valence-band top and the gap of 6.48 eV are DD-RSH-CAM's by our DFT code for the crystal's own cell, whose atoms were relaxed likewise, but on a k-mesh and with its symmetry kept. That widened the gap by 0.08 eV. DD-RSH-CAM's share of exact exchange falls from 100% at short range to 20% at long range, which is the inverse of the crystal's electronic permittivity, and is half way between at 0.3 Å. Where a band edge is made of d levels whose shell isn't full, DD-RSH-CAM's gap can be far too wide: by 1 to 3 eV in the monoxides from MnO to NiO (Liu et al., 2020, J. Phys.: Condens. Matter 32, 015502). In our tests it is 0.7 eV too wide in TiO₂, whose shell is empty, and in LiCoO₂, whose cobalt has no moment, it is 6.5 eV where HSE06 gives 4.2.", "At each structure's end our DFT code searched for a lower electronic state, with the net spin free. The atoms were held in that search, so it can miss a state that is lower only once they have moved. For the states that count it found none more than 0.03 eV lower.", "With r²SCAN, VASP also relaxed the states that are stable or nearly so in a larger supercell, of 192 atoms whose images lie 14.4 Å apart, and corrected them likewise. That changed their energies by +0.04 eV at +2, +0.03 eV at +1, 0.00 eV at 0, 0.00 eV at −1, +0.01 eV at −2, −0.02 eV at −3 and +0.04 eV at −4. DD-RSH-CAM wasn't run in that cell, and its energies at those charges are given the same changes. Any other charge takes the change of the nearest one that was repeated.", "As the Fermi level rises through the gap, the defect's charge goes from +2 to +1, then 0, then −1, then −2, then −3, then −4. (+2/+1) lies 1.33 eV above the valence-band top and 5.15 eV below the conduction-band bottom. (+1/0) lies 1.73 eV above the valence-band top and 4.75 eV below the conduction-band bottom. (0/−1) lies 2.39 eV above the valence-band top and 4.09 eV below the conduction-band bottom. (−1/−2) lies 2.80 eV above the valence-band top and 3.67 eV below the conduction-band bottom. (−2/−3) lies 4.50 eV above the valence-band top and 1.98 eV below the conduction-band bottom. (−3/−4) lies 5.08 eV above the valence-band top and 1.40 eV below the conduction-band bottom.", "Counting from the valence-band top, the study from r²SCAN's energies, in HSE06's gap of 5.5 eV, has (+2/+1) at 0.38 eV; (+1/0) at 0.92 eV; (0/−1) at 2.14 eV; (−1/−2) at 2.80 eV; (−2/−3) at 3.79 eV; (−3/−4) at 4.08 eV. That puts (+2/+1) 5.11 eV, (+1/0) 4.58 eV, (0/−1) 3.36 eV, (−1/−2) 2.70 eV, (−2/−3) 1.71 eV and (−3/−4) 1.42 eV below HSE06's conduction-band bottom.", "At a charge of −2, with two unpaired electrons and 75% of the atoms' spin on one Pd, it has 6 O at 2.17 to 2.49 Å, where Zr had 7 O at 2.03 to 2.33 Å (of which 1 O is now 2.78 Å away). At a charge of −1, with one unpaired electron and 69% of the atoms' spin on one Pd, it has 5 O at 2.02 to 2.15 Å, where Zr had 7 O at 2.03 to 2.33 Å (of which 2 O are now 2.54 to 2.85 Å away), and lies 0.3 Å off the site. At a charge of −3, with one unpaired electron and 80% of the atoms' spin on one Pd, it has 5 O at 2.14 to 2.56 Å, where Zr had 7 O at 2.03 to 2.33 Å (of which 2 O are now 2.68 to 2.91 Å away), and lies 0.3 Å off the site, and one O atom has moved 0.9 Å away from the defect's site. At a charge of 0, it has 6 O at 1.95 to 2.08 Å, where Zr had 7 O at 2.03 to 2.33 Å (of which 1 O is now 3.01 Å away), and lies 0.3 Å off the site.", "The defect's own relaxation in DD-RSH-CAM gained 0.17 eV at +2, 0.15 eV at +1, 0.07 eV at 0, 0.05 eV at −1, 0.04 eV at −2, 0.12 eV at −3 and 0.12 eV at −4.", "At a charge of −1 the defect can capture an electron from the conduction-band bottom, which frees 3.67 eV. Of that relaxation, 0.33 eV is the correction for the cell's size, mostly for the ions' polarisation beyond it. The motion and its forces are only those within the cell. By the forces that set off that motion, the phonons' mean energy is 73 meV, and so the Huang–Rhys factor is 21. That makes the band 0.77 eV wide at half its height in the cold, and 0.82 eV at 300 K. The two states' parabolas cross 0.80 eV up, which is the classical barrier to capture without light. Any error in DD-RSH-CAM's gap passes into these energies. Stiff modes rule the phonons' mean energy, so the Huang–Rhys factor is a lower bound. This isn't the light of a transition within Pd's own d or f shells, which wasn't calculated. This hybrid's light, as it's calculated here, wasn't checked against measurement.", "Where Pd has a partly filled d or f shell, its levels are less sure, since its starting structures and spins come from semilocal functionals, and a hybrid too can misplace such a shell.", "In the study in r²SCAN, the last hole at a charge of +2 is bound hardly more deeply, if at all, than one that traps itself in the perfect crystal, which gains 0.52 eV with its self-interaction avoided. So it may belong or pass to the host, and that charge may not be stable.", "The search can miss holes that are trapped on separate anions, and the hybrid was given a further start for them only where its notes say so, on one choice of atoms. So a state with several holes may lie lower than any here, by some tenths of an eV or more, which would move or add levels on the valence band's side.", "At a charge of +2, some of the holes are in a bond between the host's own O atoms. In DD-RSH-CAM the lowest such bond that we found in the perfect crystal, calculated likewise, has its own level (+2/0) 1.41 eV above the valence-band top. To move two of the defect's holes into one far away would cost 0.24 eV at +2."]}, "run_times": ["HSE06 single point, with a search for lower states, in our DFT code, 2 runs (96 atoms): 247 to 512 s each on 8 vCPUs (AMD EPYC).", "HSE06 relaxation, with a search for lower states, in our DFT code, 11 runs (96 atoms): 405 to 3,935 s each on 8 vCPUs (AMD EPYC, Intel Xeon).", "HSE06 band edges of the host in our DFT code (12 atoms): 16 s on 16 vCPUs (AMD EPYC).", "HSE06 relaxation of the host's own cell in our DFT code (12 atoms): 37 s on 8 vCPUs (AMD EPYC).", "HSE06 band edges of the host in our DFT code (12 atoms): 73 s on 8 vCPUs (Intel Xeon).", "DD-RSH-CAM single point, with a search for lower states, in our DFT code, 2 runs (96 atoms): 825 to 860 s each on 8 vCPUs (AMD EPYC).", "DD-RSH-CAM relaxation, with a search for lower states, in our DFT code, 10 runs (96 atoms): 855 to 13,661 s each on 8 vCPUs (AMD EPYC, Intel Xeon).", "DD-RSH-CAM band edges of the host in our DFT code (12 atoms): 26 s on 16 vCPUs (AMD EPYC).", "DD-RSH-CAM relaxation of the host's own cell in our DFT code (12 atoms): 79 s on 8 vCPUs (AMD EPYC).", "DD-RSH-CAM band edges of the host in our DFT code (12 atoms): 36 s on 8 vCPUs (AMD EPYC).", "HSE06 single point of a reference in our DFT code, 2 runs (1 to 2 atoms): 21 to 41 s each on 8 vCPUs (AMD EPYC).", "r²SCAN single point, with a search for lower states, in our DFT code, 8 runs (96 atoms): 83 to 233 s each on 8 vCPUs (AMD EPYC, Intel Xeon).", "r²SCAN single point of a reference in our DFT code, 2 runs (1 to 2 atoms): 3 to 8 s each on 8 vCPUs (AMD EPYC).", "G₀W₀ of the host in our DFT code (12 atoms): 18 s on 16 vCPUs (AMD EPYC).", "G₀W₀ of a doped supercell in our DFT code, 4 runs (96 atoms): 104 to 200 s each on 16 vCPUs (AMD EPYC, Intel Xeon)."]}